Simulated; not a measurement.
{"formula": "YIr2Ge4", "space_group": "Pnma", "property": "Bader charges", "method": {"name": "r²SCAN, with Bader's analysis of the density", "program": "our DFT code", "known_error": "In our tests on over 100 crystals, our DFT code's and VASP's mean charges of an element differed by 0.01 e in the median, and by about 0.3 e at most, in perchlorates, where our DFT code's match a calculation with all the electrons."}, "notes": ["Sites are numbered by element in the order of the structure's list, and are given only where an element's atoms differ by 0.05 e or more.", "A Bader charge is not an oxidation state: in a salt it's usually smaller, and in an alloy it also counts how the atoms share the space.", "Our own script averages the atoms' charges, and gives any maximum of the density on a bond between two like atoms of a non-metal or metalloid to those atoms.", "Electrons between the atoms, as in an electride, count as an atom's unless the density has a maximum there.", "The values leave out spin–orbit coupling."], "structure": {"cell": {"a": 17.137, "b": 4.16, "c": 6.764}, "sites": [["Y", "4c", 0.1422, 0.25, 0.0055], ["Ir", "4c", 0.2118, 0.25, 0.5222], ["Ir", "4c", 0.468, 0.25, 0.7505], ["Ge", "4c", 0.0653, 0.25, 0.4692], ["Ge", "4c", 0.3061, 0.25, 0.2295], ["Ge", "4c", 0.3191, 0.25, 0.809], ["Ge", "4c", 0.465, 0.25, 0.3693]], "relaxed_in": "r²SCAN", "starting_structure": "a calculated one from the Alexandria database"}, "values": {"mean_charges_e": {"Y": 1.71, "Ir": -1.21, "Ge": 0.18}, "charges_of_unlike_sites_e": {"Ge1": 0.5, "Ge2": 0.02, "Ge3": 0.17, "Ge4": 0.02}, "mean_basin_volumes_Å3": {"Y": 14.5, "Ir": 21.3, "Ge": 15.9}}, "ground_state": {"method": "r²SCAN", "program": "our DFT code", "energy_above_hull_meV_per_atom": 10, "magnetic_order": "none"}, "run_times": {"this_property": ["Our DFT code, r²SCAN single point with Bader charges (28 atoms, 180 k-points): 66 s on 16 vCPUs (Intel Xeon)."]}}